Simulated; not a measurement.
{"formula": "C18H10N2S2", "space_group": "Pmn2_1", "property": "electric field gradients and quadrupole couplings", "method": {"name": "r²SCAN+rVV10", "program": "dft", "known_error": "In our tests on 74 crystals, 83 quadrupole couplings of various elements lay typically 10% from the measured ones, and within 25% four times in five, though small ones can be far off."}, "notes": ["The gradients are for atoms at rest. Vzz is the tensor's principal value of largest size. A coupling is the size of eQVzz/h, for the isotope's tabulated quadrupole moment Q (Stone, IAEA, INDC(NDS)-0833, 2021). A site's number counts its element's sites in the structure's order.", "Our tests had no ²H, and no ¹⁴N in a molecule. Where water or a CH₃, NH₃ or NH₄ group turns, a measured coupling is an average, and can be far smaller.", "The remaining notes are on the crystal's structure and ground state.", "In a crystal of molecules, the gap in r²SCAN+rVV10 was typically 35 to 45% narrower than by G₀W₀ in our tests."], "caution": "Some of these results are doubtful; see the notes after them.", "structure": {"cell": {"a": 23.369, "b": 7.449, "c": 3.822}, "sites": [["C", "4b", 0.0581, 0.0455, -0.0015], ["C", "4b", 0.0582, 0.8657, 0.0841], ["C", "4b", 0.1072, 0.1497, 0.071], ["C", "4b", 0.1074, 0.7922, 0.2493], ["C", "4b", 0.1119, 0.6114, 0.3576], ["C", "4b", 0.1552, 0.9092, 0.2996], ["C", "4b", 0.162, 0.5478, 0.5], ["C", "4b", 0.2058, 0.8398, 0.4485], ["C", "4b", 0.2093, 0.6628, 0.5443], ["H", "4b", 0.0751, 0.5241, 0.3284], ["H", "4b", 0.1067, 0.2916, 1.0034], ["H", "4b", 0.1655, 0.4078, 0.5757], ["H", "4b", 0.2419, 0.9287, 0.4844], ["H", "4b", 0.2487, 0.6124, 0.6567], ["N", "4b", 0.1543, 0.0859, 0.2095], ["S", "2a", 0, 0.1518, 0.7943], ["S", "2a", 0, 0.7251, 0.9815]], "relaxed_in": "r²SCAN+rVV10", "starting_structure": "a measured one from the Crystallography Open Database"}, "values": {"sites": {"C1": {"Vzz_1e21_V_per_m2": -2.14, "asymmetry": 0.19}, "C2": {"Vzz_1e21_V_per_m2": -2.4, "asymmetry": 0.26}, "C3": {"Vzz_1e21_V_per_m2": 2.7, "asymmetry": 0.43}, "C4": {"Vzz_1e21_V_per_m2": 2.38, "asymmetry": 0.38}, "C5": {"Vzz_1e21_V_per_m2": 2.55, "asymmetry": 0.35}, "C6": {"Vzz_1e21_V_per_m2": 2.36, "asymmetry": 0.9}, "C7": {"Vzz_1e21_V_per_m2": 3.18, "asymmetry": 0.08}, "C8": {"Vzz_1e21_V_per_m2": 3.2, "asymmetry": 0.26}, "C9": {"Vzz_1e21_V_per_m2": 3.25, "asymmetry": 0.16}, "H1": {"Vzz_1e21_V_per_m2": 2.85, "asymmetry": 0.07, "isotope": "2H", "quadrupole_coupling_size_MHz": 0.197, "highest_NQR_line_MHz": 0.151}, "H2": {"Vzz_1e21_V_per_m2": 2.76, "asymmetry": 0.07, "isotope": "2H", "quadrupole_coupling_size_MHz": 0.191, "highest_NQR_line_MHz": 0.146}, "H3": {"Vzz_1e21_V_per_m2": 2.81, "asymmetry": 0.06, "isotope": "2H", "quadrupole_coupling_size_MHz": 0.195, "highest_NQR_line_MHz": 0.149}, "H4": {"Vzz_1e21_V_per_m2": 2.87, "asymmetry": 0.03, "isotope": "2H", "quadrupole_coupling_size_MHz": 0.198, "highest_NQR_line_MHz": 0.15}, "H5": {"Vzz_1e21_V_per_m2": 2.87, "asymmetry": 0.05, "isotope": "2H", "quadrupole_coupling_size_MHz": 0.199, "highest_NQR_line_MHz": 0.151}, "N": {"Vzz_1e21_V_per_m2": -9.39, "asymmetry": 0.28, "Vzz_axis": "at 56° to its shortest bond (to C)", "isotope": "14N", "quadrupole_coupling_size_MHz": 4.64, "highest_NQR_line_MHz": 3.8}, "S1": {"Vzz_1e21_V_per_m2": -23.4, "asymmetry": 0.75, "isotope": "33S", "quadrupole_coupling_size_MHz": 39.3, "highest_NQR_line_MHz": 21.4}, "S2": {"Vzz_1e21_V_per_m2": -23.7, "asymmetry": 0.73, "isotope": "33S", "quadrupole_coupling_size_MHz": 39.7, "highest_NQR_line_MHz": 21.5}}}, "ground_state": {"method": "r²SCAN+rVV10", "program": "dft", "energy_above_hull_meV_per_atom": 228, "magnetic_order": "none"}, "notes_on_the_results": {"notes": ["By Löwdin's projections, N's p orbital along the axis of Vzz holds 1.61 electrons, and the two across it 1.14 each on average. These counts move charge from anions to cations, so they compare only between sites with like neighbours, and to about 0.03 electron. In our tests such counts followed large changes of a gradient, but not always those of about 10%.", "Where the asymmetry is near 1, Vzz's sign and axis say little.", "The remaining notes are on the crystal's structure and ground state.", "Its volume ends 6% smaller than in the measured structure from which it began. The calculation leaves out thermal and zero-point expansion."]}, "run_times": {"this_property": ["r²SCAN+rVV10 single point with electric field gradients (64 atoms, 64 k-points): 41 s on 16 vCPUs (Intel Xeon).", "r²SCAN+rVV10 single point (64 atoms, 64 k-points): 50 s on 16 vCPUs (Intel Xeon).", "Together these used 24 vCPU-minutes."]}}